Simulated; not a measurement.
{"formula": "Ho4PdGa12", "space_group": "Im-3m", "property": "optical response and colour of a metal", "method": {"name": "r²SCAN", "program": "our DFT code", "known_error": "In our tests on 21 metals, its reflectance near 633 nm missed the measured one by 4 percentage points in the median, but by 19 to 28 in copper, TiN and AuAl₂, and in an earlier test by 38 in VN."}, "notes": ["The spectrum is that of independent particles, without local fields or spin–orbit coupling. The free electrons' damping isn't calculated, but taken as 0.1 eV. The transitions between bands are smeared by 0.1 eV, and their lifetimes, which would smooth peaks and dips, are left out.", "A reflectance is a flat surface's at normal incidence, and the colour is that of its mirror reflection in daylight. They and ε are means over polarisations. The film is free-standing and has that mean ε, and the sunlight is AM1.5G. The sphere is far smaller than the wavelength, and a value for a range is a mean over photon energy.", "The 4f electrons of Ho are held in the core, so every transition from or to them is missing.", "The lowest plasmon is taken as the first energy at which ε₁ rises through zero with an ε₂ under 2, or under 5 if that zero is sharp. The strongest peak of energy loss can lie far higher. Over 8 eV ε₁ often grazes zero, so the plasmon can be many eV wide, and another zero could have counted. Its energy hasn't been tested against measurement.", "The remaining notes are on the crystal's structure and ground state.", "Ho is calculated as trivalent, with its 4f electrons held in the core, so their moment and levels are left out. Its PAW file is pslibrary's, regenerated with an added f projector that was set by agreement with VASP."], "values": {"unscreened_plasma_energy_of_free_electrons_eV": 3.66, "lowest_plasmon_eV": 14.47, "interband_onset_eV": null, "reflectance_percent": {"450 nm": 65, "550 nm": 61, "633 nm": 62, "650 nm": 62}, "permittivity_at_633_nm": {"ε1": -4.9, "ε2": 28}, "interband_ε2": {"0.5 eV": 117, "0.75 eV": 74, "1 eV": 57, "1.25 eV": 47, "1.5 eV": 37, "2 eV": 28, "3 eV": 17, "5 eV": 8.0}, "plasmonic_quality_−ε1/ε2_at_633_nm": 0.18, "colour_CIELAB": {"L*": 83, "a*": 1, "b*": -2, "C*": 2}, "sunlight_absorbed_by_an_opaque_piece_percent": 33, "daylight_through_a_10_nm_film_percent": 15, "absorption_of_a_small_sphere_in_water_um2_per_um3": {"400 to 700 nm": 11, "700 to 1350 nm": 3.5}, "mean_interband_ε2_from_800_to_2500_nm": 61}, "structure": {"cell": {"a": 8.531}, "sites": [["Ho", "8c", 0.25, 0.25, 0.25], ["Pd", "2a", 0, 0, 0], ["Ga", "12d", 0.25, 0, 0.5], ["Ga", "12e", 0.2974, 0, 0]], "relaxed_in": "r²SCAN", "starting_structure": "a calculated one from the Materials Project"}, "ground_state": {"method": "r²SCAN", "program": "our DFT code", "energy_above_hull_meV_per_atom": 0, "magnetic_order_without_4f_moments": "none"}, "notes_on_the_results": {"notes": ["With the transitions between bands, the lowest plasmon lies at 14.47 eV, where the mean ε₁ rises through zero and ε₂, with the free electrons' part, is 0.24.", "The mean ε₂ of the transitions between bands is already over 1 at 0.3 eV, the lowest energy that is looked at, so no onset is given. A clear window, in which it stays under 1 just above the plasmon, is looked for only where the plasmon lies under 5 eV.", "The absorption of a small sphere of it in water has no strong, clear peak between 0.5 and 5 eV, but rises to 66 μm² per μm³ by 5 eV. The sphere's plasmon needs ε₁ near −3.5 and a small ε₂."]}, "run_times": {"this_property": ["Our DFT code, r²SCAN single point with independent-particle optics (17 atoms, 6×6×6 k-mesh, 116 empty bands, k·p interpolation between the k-points): 26 min on 4 vCPUs (AMD EPYC)."]}}